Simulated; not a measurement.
{"formula": "Ni3Au2Ga8", "space_group": "Cmmm", "property": "plasma frequency and Fermi velocity", "method": {"name": "r²SCAN", "program": "The DFT code and BoltzTraP2 26.3.1", "known_error": "In our tests on 28 metals, its plasma frequencies missed the measured ones by 13% in the median and were mostly too high, most of all in the magnets Fe and FeSn, at 1.7 and 2.6 times the measured."}, "notes": ["BoltzTraP2 interpolated the bands from 1218 irreducible k-points. The sums over the Fermi surface are at 300 K, without spin–orbit coupling. The plasma frequency is Drude's, unscreened. All electrons are taken to have one mean free path λ, which isn't calculated. Correlations that make electrons heavier are left out."], "structure": {"cell": {"a": 7.894, "b": 13.109, "c": 3.927}, "sites": [["Ni", "2a", 0, 0, 0], ["Ni", "4h", 0.2356, 0, 0.5], ["Au", "4i", 0, 0.2582, 0], ["Ga", "4j", 0, 0.1233, 0.5], ["Ga", "4j", 0, 0.3979, 0.5], ["Ga", "8p", 0.2491, 0.3861, 0]], "relaxed_in": "r²SCAN", "starting_structure": "a calculated one from the Alexandria database"}, "values": {"plasma_frequency_eV": 5.58, "rms_fermi_velocity_1e5_m_per_s": 7.36, "resistivity_times_mean_free_path_1e-16_ohm_m2": 12.7, "lowest_plasma_frequency_eV": 5.14, "highest_plasma_frequency_eV": 5.88, "resistivity_times_mean_free_path_along_best_axis_1e-16_ohm_m2": 11.8, "resistivity_times_mean_free_path_along_worst_axis_1e-16_ohm_m2": 13.7}, "ground_state": {"method": "r²SCAN", "program": "dft", "energy_above_hull_meV_per_atom": 73, "magnetic_order": "none"}, "notes_on_the_results": {"notes": ["The plasma frequency is 5.88 eV along b, 5.69 along c and 5.14 along a, with a root mean square of 5.58. On their own k-mesh, these sums have 0.34 states per eV and atom at the Fermi level.", "The resistivity times λ is 11.8 × 10⁻¹⁶ Ω m² along c, 12.8 along b and 13.7 along a, with a harmonic mean of 12.7."]}, "run_times": {"this_property": ["r²SCAN single point with band energies, 7 runs (13 atoms, 210 k-points): from 17 s (bands at 73 k-points) to 45 s (bands at 1,218 k-points) on 16 vCPUs, summing to 3.0 min.", "BoltzTraP2, band interpolation and Boltzmann transport, 4 runs (13 atoms, 8 bands): from 9 s (73 irreducible k-points) to 15 s (1,218 irreducible k-points) on 4 vCPUs (Intel Xeon), summing to 47 s.", "Together these used 51 vCPU-minutes."]}}